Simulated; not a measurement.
{"series": "The residual resistivity of amorphous Ru–Ti", "what_changes": "the share of Ti", "about": "These values are gathered from the members' own records, and the series may have further members that aren't given here. A pair of members is compared in the methods that have both. The methods disagree on it if two put it in opposite orders, each by more than any stated margin, and it's otherwise too close to tell if one is within that margin. Signs are counted likewise. A percentage is null where the mean size is within the margin. Agreement between methods doesn't show that they're right.", "quantities": [{"quantity": "the residual resistivity, in µΩ·cm", "methods_and_checks": ["The Kubo–Greenwood formula on plane-wave DFT in VASP, with our own extrapolation from an added scattering rate η to none, in three glasses of about 140 atoms that a learned potential quenched, with their atoms at rest after relaxations by a learned potential and then PBEsol. The cells' scatter leaves a value unsure by several per cent or more, in all the methods alike, so close members' order is unsure. We haven't tested the size of the glass's cell, or the speed of its quench. This method missed its lab check on glasses. r²SCAN (or PBEsol, for one with moments) was off by a factor of 1.5 on average, where our limit for passing is 1.35, against the measured resistivities of 14 amorphous alloys of transition metals with Si, Al or N. It was too low for 12 of them, and sevenfold too low for the richest in Si. It also put two of Ti with Si in the wrong order, among three pairs that differ only in composition. All were of two elements, only one had N, and none had Cu, Ru, Rh, Ir, B, C, O or two transition metals."], "members": [{"member": "35.0 at.% Ti", "note": "A glass has some crystalline order, by its bonds' orientations or its Bragg peaks.", "r²SCAN": 136.0, "PBEsol": 128.0, "LDA": 126.0}, {"member": "50.0 at.% Ti", "r²SCAN": 167.0, "PBEsol": 158.0, "LDA": 155.0}, {"member": "65.0 at.% Ti", "note": "A glass has some crystalline order, by its bonds' orientations or its Bragg peaks.", "r²SCAN": 157.0, "PBEsol": 143.0, "LDA": 139.0}], "agreement": {"margin": 10.0, "all methods": {"on_each_member's_sign": {"agree": 3, "disagree": 0}, "on_each_pair's_order": {"agree": 2, "disagree": 0, "too_close_to_tell": 1}}, "PBEsol against r²SCAN": {"on_each_member's_sign": {"agree": 3, "disagree": 0}, "on_each_pair's_order": {"agree": 2, "disagree": 0, "too_close_to_tell": 1}, "mean_difference": -10.3, "mean_absolute_difference_as_percent_of_the_mean_size": 6.7, "mean_absolute_difference_in_changes_between_members_as_percent_of_their_mean_size": 19.4}, "LDA against r²SCAN": {"on_each_member's_sign": {"agree": 3, "disagree": 0}, "on_each_pair's_order": {"agree": 2, "disagree": 0, "too_close_to_tell": 1}, "mean_difference": -13.3, "mean_absolute_difference_as_percent_of_the_mean_size": 8.7, "mean_absolute_difference_in_changes_between_members_as_percent_of_their_mean_size": 25.8}}}]}